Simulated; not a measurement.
{"formula": "BaZnAm2O5", "space_group": "I4/mcm", "property": "band gap", "method": {"name": "HSE06, without phonons or spin–orbit coupling", "program": "our DFT code", "known_error": "We have no test on such magnets, and in our tests on four magnetic dioxides of actinides HSE06 missed the measured gap by 0.3 eV on average."}, "notes": ["With americium this gap may depend on the code: in our one test, of its diiodide, VASP's was 0.4 eV narrower than our DFT code's.", "HSE06 with spin–orbit coupling isn't set up here for magnets.", "Spin–orbit coupling, which is left out, splits a partly filled f shell, and may change this gap markedly.", "The remaining notes are on the crystal's structure and ground state.", "Nearly all the compounds of Am from which the hull is built are copies of like elements' compounds, so a missing competing phase is likelier than usual.", "A partly filled 5f shell has several states in r²SCAN, and a calculation can end in one that is up to 0.1 eV per atom above the lowest, with another gap and another ranking of the magnetic orders. In our tests against measurement, r²SCAN bound trivalent americium too weakly, by about 0.8 eV for each Am atom, and tetravalent by 0.4. So it can make americium divalent where it really isn't.", "The ground state's moments on americium are the spins alone, without the orbital moments that spin–orbit coupling brings. In trivalent americium, the usual kind, the orbital moment cancels the spin, so americium may really have no moment.", "r²SCAN puts the filled 5f levels of americium too high and the empty ones too low, so the real gap may be much wider than r²SCAN's, as it was by 1.5 to 2 eV in our tests of three dioxides.", "r²SCAN can choose the wrong magnetic order, or give one to a crystal that really has none."], "caution": "The crystal's structure or ground state is in some doubt; see the notes after the results.", "structure": {"cell": {"a": 6.703, "c": 11.627}, "sites": [["Ba", "4a", 0, 0, 0.25], ["Zn", "4b", 0, 0.5, 0.25], ["Am", "8h", 0.1757, 0.6757, 0], ["O", "4c", 0, 0, 0], ["O", "16l", 0.1471, 0.6471, 0.3675]], "relaxed_in": "r²SCAN", "starting_structure": "a guess, made by putting other elements into another crystal's structure, with its cell estimated from like compounds, by learned potentials and a fit to DFT's volumes"}, "values": {"band_gap_eV": 2.6, "gap_type": "direct", "valence_top_at": "Γ", "conduction_bottom_at": "Γ", "least_direct_gap_eV": 2.6, "band_gap_with_spin_orbit_eV": null}, "ground_state": {"method": "r²SCAN", "program": "our DFT code", "energy_above_hull_meV_per_atom": 31, "band_gap_eV": 0.12, "band_gap_with_spin_orbit_eV": 0.0, "magnetic_order": "ferromagnetic"}, "notes_on_the_results": {"notes": ["Both edges belong to the majority spin.", "The remaining notes are on the crystal's structure and ground state.", "Another structure of this formula, one built by analogy with a form of BaSm₂ZnO₅, in space group Pnma, lies 13 meV per atom below the crystal.", "The gap depends on the magnetic order: on the k-points of the final runs in r²SCAN, an order with opposed spins at +10.2 meV per Am has a gap about 0.3 eV wider than the given order's.", "A distortion to a lower symmetry shifts atoms by up to 0.06 Å, which is averaged out in the structure that is given."]}, "run_times": {"this_property": ["Our DFT code, HSE06 single point with band energies, 2 runs (18 atoms, 3×3×3 k-mesh, bands at 5 k-points, spin-polarised): 7.2 to 22 min each on 16 vCPUs (Intel Xeon).", "Our DFT code, PBEsol+U single point, 2 runs (18 atoms, 16 k-points, spin-polarised): 19 to 35 s each on 4 vCPUs (Intel Xeon).", "Our DFT code, PBEsol+U search for the lowest filling of the orbitals (18 atoms, 16 k-points, spin-polarised, light settings): 4.1 min on 4 vCPUs (Intel Xeon).", "Together these used 8.0 vCPU-hours."]}}